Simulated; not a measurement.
{"material": "amorphous BaSiO₃ on SiGe", "family": "amorphous insulators on silicon, germanium and other cubic channels", "design": {"channel": "SiGe", "host": "Ba", "guest": "Si", "share": 0.5, "nitrogen": 0}, "what": "one periodic stack of amorphous BaSiO₃ and SiGe(001), with two interfaces", "formula": "Ba24Ge44O88Si68", "method": "A stack is periodic, with two abrupt interfaces on SiGe(001), and has no native oxide, interlayer, hydrogen or fixed charge. The insulator has just enough extra anions to take the electrons of the faces' cut bonds. The channel is an unstrained, ordered cell of eight atoms, and not a random alloy. The insulator was melted and quenched between the faces by the learned potential PET-MAD, with every mass set to 25 u, under restraints that keep the channel whole, its back bonds free of anions, the anions apart and the film unpolarised. Then r²SCAN relaxed it for up to about eight steps at one k-point, with the channel's inner planes held, and lined up the two sides by the potentials at their atoms. The insulator's edges are medians over 6 cells of the glass alone, which PET-MAD quenched and r²SCAN relaxed. They are from PBE0 with 1/ε∞ of exact exchange, in one snapshot of PET-MAD's zero-point and 300 K vibrations. The channel's edges are HSE06's at r²SCAN's lattice, with the valence edge raised as spin–orbit coupling raises r²SCAN's. The code is our DFT code, but for the channel's lattice and spin–orbit shift and the glass's ε∞, which are VASP's.", "check_against_measurements": {"summary": "This method failed its check, against internal photoemission from one group on 12 channels and photoemission from seven groups on silicon. Between channels, a change in the insulator's conduction edge over the channel's valence edge was 0.68 eV off (root mean square), where 0.5 was allowed and predicting no change gives 0.70. A change of insulator was 0.69 eV off for electrons, against 0.64, and 0.87 for holes, against 0.92. Without silica, both were about twice as far off as predicting no change. Against internal photoemission, the conduction edges of insulators other than silica lay 0.5 eV too low on silicon, on average, and 0.5 eV too high on germanium. Barriers for holes were 0.7 eV too high on average, and Al₂O₃'s and HfO₂'s on silicon 0.9 to 2.3 eV too high. Nine of the alloy channels weren't compared, SiGe among them. The channel's gap, which the barrier for electrons subtracts, is unchecked, as are the density, the permittivity and the bonds.", "properties": {}}, "caveats": ["The potential feels no long-range field, and it sets where the ions near the interface end up, and so the interface's dipole. Melting eight pairs again in r²SCAN moved their mean barriers by up to 0.7 eV, and the standard errors leave that out.", "A stack has a gap if r²SCAN gives it over 0.3 eV at its one k-point. The others are averaged in, and the mean is unsound if they are the majority.", "By our own rule, a cell is partly crystallised if its cations' strongest Bragg peak is over half a perfect crystal's. Glassy ones have 0.15 to 0.4 of it, and some lie between.", "The hybrid's gaps of these glasses can miss those of real films by about 2 eV either way. Silica's is 9.9 eV against a measured 8.9 (Afanas'ev and Stesmans, 2000)."], "this_stack": {"electron_barrier_ev": 2.71, "hole_barrier_ev": 3.313, "r2scan_gap_at_one_k_point_ev": 0.299}, "mean_of_all_stacks": {"electron_barrier_ev": 2.45, "hole_barrier_ev": 3.574, "percent_with_a_gap": 60.0}, "partly_crystallised": false, "strongest_bragg_peak_of_the_cations": 0.184, "mean_atom_of_the_channel_faces": {"bonds_to_insulator_anions": 2.062, "bonds_to_insulator_cations": 0.0, "bonds_along_the_face": 0.0, "share_with_under_four_bonds": 0.0}, "largest_force_left_ev_angstrom": 0.52, "quench_ps": 13.8, "structure_from_learned_potential": {"lattice_angstrom": [[11.106, 0.0, 0.0], [0.0, 11.106, 0.0], [0.0, 0.0, 35.095]], "sites_fractional": [["Si", 0.9515, 0.0009, 0.4031], ["Ge", 0.2743, 0.2776, 0.4045], ["Si", 0.0205, 0.5355, 0.401], ["Ge", 0.248, 0.7192, 0.3923], ["Si", 0.5255, 0.9966, 0.3924], ["Ge", 0.7165, 0.2229, 0.3952], ["Si", 0.4971, 0.4736, 0.3902], ["Ge", 0.7675, 0.775, 0.3807], ["Si", 0.1211, 0.3799, 0.3635], ["Ge", 0.3792, 0.1253, 0.362], ["Si", 0.1386, 0.8696, 0.3567], ["Ge", 0.3903, 0.6145, 0.3539], ["Si", 0.621, 0.3623, 0.3528], ["Ge", 0.8802, 0.1344, 0.3572], ["Si", 0.6188, 0.8796, 0.3469], ["Ge", 0.8907, 0.6194, 0.3542], ["Si", 0.0086, 0.2564, 0.3191], ["Ge", 0.252, 0.0048, 0.3183], ["Si", 0.0078, 0.7532, 0.3162], ["Ge", 0.2434, 0.4967, 0.3179], ["Si", 0.4964, 0.2421, 0.3161], ["Ge", 0.7539, 0.01, 0.3147], ["Si", 0.5001, 0.7464, 0.3138], ["Ge", 0.7484, 0.4978, 0.317], ["Si", 0.1223, 0.125, 0.2769], ["Ge", 0.3778, 0.375, 0.2769], ["Si", 0.1223, 0.625, 0.2769], ["Ge", 0.3778, 0.875, 0.2769], ["Si", 0.6223, 0.125, 0.2769], ["Ge", 0.8778, 0.375, 0.2769], ["Si", 0.6223, 0.625, 0.2769], ["Ge", 0.8778, 0.875, 0.2769], ["Si", 0.0027, 0.0, 0.2373], ["Ge", 0.2472, 0.25, 0.2373], ["Si", 0.0027, 0.5, 0.2373], ["Ge", 0.2472, 0.75, 0.2373], ["Si", 0.5027, 0.0, 0.2373], ["Ge", 0.7472, 0.25, 0.2373], ["Si", 0.5027, 0.5, 0.2373], ["Ge", 0.7472, 0.75, 0.2373], ["Si", 0.1223, 0.375, 0.1978], ["Ge", 0.3778, 0.125, 0.1978], ["Si", 0.1223, 0.875, 0.1978], ["Ge", 0.3778, 0.625, 0.1978], ["Si", 0.6223, 0.375, 0.1978], ["Ge", 0.8778, 0.125, 0.1978], ["Si", 0.6223, 0.875, 0.1978], ["Ge", 0.8778, 0.625, 0.1978], ["Si", 0.0027, 0.25, 0.1582], ["Ge", 0.2472, 0.0, 0.1582], ["Si", 0.0027, 0.75, 0.1582], ["Ge", 0.2472, 0.5, 0.1582], ["Si", 0.5027, 0.25, 0.1582], ["Ge", 0.7472, 0.0, 0.1582], ["Si", 0.5027, 0.75, 0.1582], ["Ge", 0.7472, 0.5, 0.1582], ["Si", 0.1223, 0.125, 0.1187], ["Ge", 0.3778, 0.375, 0.1187], ["Si", 0.1223, 0.625, 0.1187], ["Ge", 0.3778, 0.875, 0.1187], ["Si", 0.6223, 0.125, 0.1187], ["Ge", 0.8778, 0.375, 0.1187], ["Si", 0.6223, 0.625, 0.1187], ["Ge", 0.8778, 0.875, 0.1187], ["Si", 0.0026, 0.0039, 0.0784], ["Ge", 0.2446, 0.2542, 0.0757], ["Si", 0.9998, 0.5045, 0.0771], ["Ge", 0.248, 0.7514, 0.0805], ["Si", 0.5002, 0.0048, 0.0794], ["Ge", 0.7547, 0.2439, 0.08], ["Si", 0.503, 0.5006, 0.0791], ["Ge", 0.7441, 0.7513, 0.0768], ["Si", 0.121, 0.3876, 0.0349], ["Ge", 0.3802, 0.1267, 0.0372], ["Si", 0.1273, 0.8798, 0.0413], ["Ge", 0.3885, 0.6396, 0.0415], ["Si", 0.6258, 0.3677, 0.0434], ["Ge", 0.8927, 0.1369, 0.0368], ["Si", 0.6165, 0.8821, 0.0391], ["Ge", 0.874, 0.6285, 0.0349], ["Si", 0.9863, 0.2849, 0.9932], ["Ge", 0.2672, 0.9837, 0.9977], ["Si", 0.0234, 0.7462, 0.0018], ["Ge", 0.2383, 0.5485, 0.0008], ["Si", 0.5313, 0.2313, 0.002], ["Ge", 0.7383, 0.0235, 0.0018], ["Si", 0.4833, 0.7767, 0.9976], ["Ge", 0.7544, 0.471, 0.9988], ["O", 0.7136, 0.2928, 0.8431], ["O", 0.8217, 0.8456, 0.8383], ["O", 0.1042, 0.0937, 0.5172], ["Ba", 0.7312, 0.2129, 0.7754], ["Si", 0.6026, 0.5315, 0.6237], ["O", 0.3713, 0.8637, 0.9838], ["O", 0.3556, 0.6591, 0.8874], ["O", 0.0137, 0.4078, 0.8717], ["O", 0.2402, 0.9639, 0.6289], ["O", 0.9308, 0.5757, 0.7963], ["Si", 0.8704, 0.8645, 0.9359], ["Ba", 0.4013, 0.4644, 0.4856], ["O", 0.8609, 0.8852, 0.4043], ["O", 0.1309, 0.626, 0.4134], ["Si", 0.8911, 0.5796, 0.4805], ["Si", 0.4223, 0.2333, 0.7328], ["Si", 0.0624, 0.0679, 0.8229], ["O", 0.3037, 0.7661, 0.4405], ["Si", 0.5838, 0.0167, 0.7242], ["O", 0.3962, 0.8814, 0.4987], ["O", 0.0482, 0.1089, 0.7798], ["O", 0.2158, 0.7852, 0.5362], ["O", 0.2481, 0.8844, 0.6999], ["O", 0.7808, 0.2167, 0.5123], ["Si", 0.131, 0.6091, 0.6565], ["Si", 0.8095, 0.5524, 0.7701], ["Ba", 0.9832, 0.2653, 0.4769], ["O", 0.9219, 0.0778, 0.8434], ["O", 0.3175, 0.1756, 0.7582], ["O", 0.7119, 0.0666, 0.7074], ["Si", 0.4177, 0.7489, 0.8526], ["Si", 0.4524, 0.6016, 0.5777], ["Si", 0.4288, 0.8149, 0.4585], ["O", 0.2418, 0.5241, 0.6753], ["Si", 0.9926, 0.2287, 0.6116], ["Ba", 0.9056, 0.4406, 0.6821], ["O", 0.6043, 0.0911, 0.8682], ["Si", 0.565, 0.3912, 0.9361], ["O", 0.7386, 0.583, 0.4786], ["O", 0.6919, 0.5612, 0.7983], ["O", 0.6683, 0.4742, 0.9554], ["Ba", 0.1443, 0.114, 0.7129], ["O", 0.5877, 0.3889, 0.6278], ["O", 0.6385, 0.0811, 0.4058], ["Si", 0.6631, 0.2302, 0.4855], ["O", 0.2256, 0.0269, 0.9524], ["O", 0.5636, 0.8788, 0.7106], ["Si", 0.1232, 0.5047, 0.8665], ["O", 0.9415, 0.5109, 0.4401], ["O", 0.3201, 0.5548, 0.9574], ["O", 0.023, 0.6345, 0.6851], ["O", 0.713, 0.5954, 0.6431], ["O", 0.0906, 0.5318, 0.6197], ["O", 0.6274, 0.133, 0.9847], ["O", 0.1632, 0.1318, 0.8482], ["Ba", 0.3022, 0.3476, 0.6253], ["O", 0.081, 0.6425, 0.8734], ["O", 0.248, 0.2608, 0.4541], ["O", 0.0551, 0.2847, 0.5676], ["Ba", 0.6362, 0.1719, 0.6475], ["Ba", 0.4006, 0.0728, 0.8199], ["O", 0.5934, 0.5549, 0.5739], ["Si", 0.1702, 0.8748, 0.6613], ["O", 0.348, 0.3281, 0.7016], ["Ba", 0.1394, 0.692, 0.7925], ["O", 0.351, 0.5157, 0.5594], ["O", 0.792, 0.9761, 0.9551], ["O", 0.5747, 0.5299, 0.4266], ["Ba", 0.405, 0.7203, 0.6987], ["O", 0.8301, 0.4177, 0.7505], ["Ba", 0.0368, 0.3571, 0.7925], ["O", 0.0444, 0.2361, 0.955], ["O", 0.443, 0.7346, 0.5585], ["O", 0.2349, 0.4592, 0.8968], ["O", 0.1961, 0.7367, 0.6431], ["O", 0.6974, 0.7438, 0.4265], ["O", 0.7939, 0.6593, 0.7381], ["O", 0.8684, 0.367, 0.9811], ["Ba", 0.8368, 0.7939, 0.684], ["O", 0.3717, 0.8805, 0.8671], ["O", 0.8563, 0.2717, 0.6169], ["Si", 0.3475, 0.5388, 0.9129], ["Ba", 0.8733, 0.2425, 0.8996], ["Si", 0.2528, 0.4412, 0.716], ["Ba", 0.1842, 0.8261, 0.91], ["Si", 0.3487, 0.8326, 0.5423], ["O", 0.6308, 0.2915, 0.9101], ["O", 0.9483, 0.0488, 0.4463], ["O", 0.3719, 0.7139, 0.8106], ["O", 0.79, 0.7606, 0.9203], ["O", 0.9416, 0.7133, 0.4861], ["O", 0.2422, 0.142, 0.5758], ["Si", 0.5995, 0.2358, 0.8659], ["Ba", 0.5882, 0.8942, 0.9092], ["O", 0.3147, 0.5323, 0.7452], ["O", 0.0867, 0.9466, 0.3946], ["O", 0.7303, 0.269, 0.4438], ["O", 0.9781, 0.8258, 0.9654], ["O", 0.0591, 0.9164, 0.8322], ["Si", 0.9231, 0.9301, 0.8536], ["Ba", 0.7612, 0.3893, 0.5601], ["O", 0.5214, 0.7045, 0.4708], ["O", 0.5901, 0.1038, 0.4831], ["O", 0.4842, 0.1224, 0.7065], ["O", 0.4751, 0.4684, 0.9093], ["Ba", 0.1073, 0.5835, 0.5551], ["Ba", 0.7436, 0.9475, 0.4709], ["Si", 0.6387, 0.6369, 0.4501], ["O", 0.034, 0.9137, 0.6667], ["O", 0.01, 0.0899, 0.592], ["Ba", 0.2389, 0.22, 0.9122], ["O", 0.525, 0.306, 0.7547], ["O", 0.1245, 0.381, 0.7247], ["O", 0.4799, 0.3145, 0.9664], ["Ba", 0.459, 0.4713, 0.8056], ["O", 0.1243, 0.6547, 0.9842], ["O", 0.0824, 0.2544, 0.6458], ["Ba", 0.8185, 0.6062, 0.8638], ["Si", 0.3232, 0.0423, 0.6015], ["Si", 0.1022, 0.1423, 0.5598], ["O", 0.4669, 0.2772, 0.852], ["O", 0.4627, 0.6, 0.6252], ["Ba", 0.652, 0.7977, 0.7886], ["O", 0.4281, 0.1237, 0.6174], ["O", 0.37, 0.9568, 0.5654], ["O", 0.9475, 0.9274, 0.9002], ["O", 0.3924, 0.3953, 0.4118], ["O", 0.5655, 0.3293, 0.5003], ["Ba", 0.0984, 0.8777, 0.4793], ["O", 0.9266, 0.4857, 0.5134], ["O", 0.562, 0.7359, 0.8555], ["Ba", 0.3781, 0.1326, 0.506], ["O", 0.5784, 0.0251, 0.7704], ["O", 0.1874, 0.4917, 0.825], ["O", 0.4906, 0.9143, 0.431], ["O", 0.556, 0.7295, 0.9629]]}, "structure_after_r2scan": {"lattice_angstrom": [[11.106, 0.0, 0.0], [0.0, 11.106, 0.0], [0.0, 0.0, 35.095]], "sites_fractional": [["Si", 0.9456, 0.9999, 0.4022], ["Ge", 0.256, 0.2661, 0.4113], ["Si", 0.0185, 0.5379, 0.4], ["Ge", 0.2449, 0.7194, 0.3915], ["Si", 0.5233, 0.999, 0.3917], ["Ge", 0.7123, 0.2207, 0.3962], ["Si", 0.4857, 0.4654, 0.3912], ["Ge", 0.7639, 0.774, 0.3785], ["Si", 0.1164, 0.3844, 0.3639], ["Ge", 0.3795, 0.1284, 0.3624], ["Si", 0.1379, 0.8704, 0.356], ["Ge", 0.3885, 0.6129, 0.3542], ["Si", 0.6167, 0.3605, 0.3536], ["Ge", 0.8758, 0.1359, 0.3567], ["Si", 0.6141, 0.8804, 0.3471], ["Ge", 0.8901, 0.62, 0.3538], ["Si", 0.0071, 0.2597, 0.3191], ["Ge", 0.255, 0.0052, 0.3182], ["Si", 0.0075, 0.7529, 0.3159], ["Ge", 0.2393, 0.4964, 0.3179], ["Si", 0.497, 0.2382, 0.3154], ["Ge", 0.7511, 0.0084, 0.3146], ["Si", 0.4982, 0.7455, 0.3138], ["Ge", 0.7472, 0.4959, 0.3174], ["Si", 0.1223, 0.125, 0.2769], ["Ge", 0.3778, 0.375, 0.2769], ["Si", 0.1223, 0.625, 0.2769], ["Ge", 0.3778, 0.875, 0.2769], ["Si", 0.6223, 0.125, 0.2769], ["Ge", 0.8778, 0.375, 0.2769], ["Si", 0.6223, 0.625, 0.2769], ["Ge", 0.8778, 0.875, 0.2769], ["Si", 0.0027, 0.0, 0.2373], ["Ge", 0.2472, 0.25, 0.2373], ["Si", 0.0027, 0.5, 0.2373], ["Ge", 0.2472, 0.75, 0.2373], ["Si", 0.5027, 0.0, 0.2373], ["Ge", 0.7472, 0.25, 0.2373], ["Si", 0.5027, 0.5, 0.2373], ["Ge", 0.7472, 0.75, 0.2373], ["Si", 0.1223, 0.375, 0.1978], ["Ge", 0.3778, 0.125, 0.1978], ["Si", 0.1223, 0.875, 0.1978], ["Ge", 0.3778, 0.625, 0.1978], ["Si", 0.6223, 0.375, 0.1978], ["Ge", 0.8778, 0.125, 0.1978], ["Si", 0.6223, 0.875, 0.1978], ["Ge", 0.8778, 0.625, 0.1978], ["Si", 0.0027, 0.25, 0.1582], ["Ge", 0.2472, 0.0, 0.1582], ["Si", 0.0027, 0.75, 0.1582], ["Ge", 0.2472, 0.5, 0.1582], ["Si", 0.5027, 0.25, 0.1582], ["Ge", 0.7472, 0.0, 0.1582], ["Si", 0.5027, 0.75, 0.1582], ["Ge", 0.7472, 0.5, 0.1582], ["Si", 0.1223, 0.125, 0.1187], ["Ge", 0.3778, 0.375, 0.1187], ["Si", 0.1223, 0.625, 0.1187], ["Ge", 0.3778, 0.875, 0.1187], ["Si", 0.6223, 0.125, 0.1187], ["Ge", 0.8778, 0.375, 0.1187], ["Si", 0.6223, 0.625, 0.1187], ["Ge", 0.8778, 0.875, 0.1187], ["Si", 0.0031, 0.0026, 0.0787], ["Ge", 0.244, 0.2529, 0.0761], ["Si", 0.9985, 0.5034, 0.0768], ["Ge", 0.2475, 0.7508, 0.0809], ["Si", 0.4999, 0.0036, 0.0796], ["Ge", 0.7548, 0.2435, 0.0803], ["Si", 0.5022, 0.4999, 0.0798], ["Ge", 0.7447, 0.75, 0.0774], ["Si", 0.1184, 0.3818, 0.0348], ["Ge", 0.3752, 0.1222, 0.0376], ["Si", 0.1256, 0.8769, 0.0413], ["Ge", 0.3839, 0.6334, 0.0422], ["Si", 0.6228, 0.366, 0.0443], ["Ge", 0.8893, 0.1315, 0.037], ["Si", 0.6148, 0.8772, 0.0401], ["Ge", 0.8683, 0.6245, 0.0345], ["Si", 0.9824, 0.277, 0.994], ["Ge", 0.2674, 0.9748, 0.9973], ["Si", 0.0187, 0.7421, 0.0031], ["Ge", 0.2334, 0.5438, 0.0016], ["Si", 0.5284, 0.2268, 0.0046], ["Ge", 0.734, 0.0178, 0.0031], ["Si", 0.4827, 0.7683, 0.0], ["Ge", 0.7505, 0.4633, 0.9987], ["O", 0.6958, 0.2694, 0.8447], ["O", 0.8135, 0.8236, 0.8393], ["O", 0.0783, 0.0801, 0.5169], ["Ba", 0.7172, 0.196, 0.7766], ["Si", 0.5907, 0.5259, 0.6235], ["O", 0.375, 0.8577, 0.9843], ["O", 0.3457, 0.6408, 0.8864], ["O", 0.0087, 0.383, 0.8743], ["O", 0.2268, 0.9444, 0.6274], ["O", 0.925, 0.5525, 0.7986], ["Si", 0.8628, 0.8569, 0.937], ["Ba", 0.3921, 0.4591, 0.4856], ["O", 0.8547, 0.8845, 0.4036], ["O", 0.1275, 0.6296, 0.4137], ["Si", 0.8871, 0.5823, 0.4795], ["Si", 0.4048, 0.2164, 0.7337], ["Si", 0.0467, 0.0486, 0.8209], ["O", 0.3027, 0.7648, 0.4398], ["Si", 0.5691, 0.0014, 0.7248], ["O", 0.395, 0.8772, 0.4986], ["O", 0.029, 0.0848, 0.7774], ["O", 0.2101, 0.7879, 0.5349], ["O", 0.2351, 0.8607, 0.6979], ["O", 0.7819, 0.2305, 0.5147], ["Si", 0.1185, 0.588, 0.6551], ["Si", 0.8036, 0.5312, 0.7724], ["Ba", 0.9803, 0.2643, 0.4768], ["O", 0.9077, 0.0586, 0.8423], ["O", 0.2981, 0.1609, 0.759], ["O", 0.6937, 0.0591, 0.7081], ["Si", 0.4093, 0.7326, 0.8528], ["Si", 0.4386, 0.5936, 0.578], ["Si", 0.4275, 0.8145, 0.4577], ["O", 0.2296, 0.5107, 0.6765], ["Si", 0.9729, 0.2079, 0.6123], ["Ba", 0.8987, 0.4124, 0.6848], ["O", 0.5863, 0.0702, 0.8716], ["Si", 0.5586, 0.3788, 0.9372], ["O", 0.7347, 0.5793, 0.4775], ["O", 0.6856, 0.5412, 0.8004], ["O", 0.6671, 0.4605, 0.9543], ["Ba", 0.1327, 0.092, 0.7111], ["O", 0.5798, 0.3844, 0.6299], ["O", 0.6354, 0.0806, 0.4075], ["Si", 0.6651, 0.2266, 0.4872], ["O", 0.2247, 0.013, 0.9515], ["O", 0.5523, 0.8632, 0.7108], ["Si", 0.1144, 0.4838, 0.8696], ["O", 0.9408, 0.5135, 0.4398], ["O", 0.3161, 0.5567, 0.9582], ["O", 0.0062, 0.6121, 0.6821], ["O", 0.7015, 0.5948, 0.6413], ["O", 0.0868, 0.5053, 0.6187], ["O", 0.6258, 0.1306, 0.987], ["O", 0.1471, 0.1189, 0.8445], ["Ba", 0.2732, 0.3352, 0.6238], ["O", 0.0691, 0.6212, 0.8755], ["O", 0.2508, 0.2749, 0.464], ["O", 0.036, 0.2662, 0.5698], ["Ba", 0.6147, 0.1655, 0.6481], ["Ba", 0.3874, 0.0537, 0.8202], ["O", 0.5785, 0.5436, 0.5738], ["Si", 0.157, 0.8539, 0.6592], ["O", 0.3338, 0.3121, 0.7021], ["Ba", 0.1316, 0.6687, 0.7957], ["O", 0.334, 0.5099, 0.5608], ["O", 0.7849, 0.9697, 0.9558], ["O", 0.5645, 0.5221, 0.4277], ["Ba", 0.3941, 0.7021, 0.6993], ["O", 0.8229, 0.3962, 0.7529], ["Ba", 0.0366, 0.3344, 0.794], ["O", 0.0362, 0.2226, 0.9559], ["O", 0.4329, 0.7263, 0.5582], ["O", 0.2243, 0.4445, 0.9013], ["O", 0.1786, 0.7163, 0.6399], ["O", 0.6929, 0.7337, 0.4235], ["O", 0.7883, 0.638, 0.7403], ["O", 0.8663, 0.3612, 0.9821], ["Ba", 0.824, 0.7681, 0.6835], ["O", 0.3585, 0.8621, 0.8674], ["O", 0.8381, 0.2545, 0.6186], ["Si", 0.3396, 0.5257, 0.9142], ["Ba", 0.8594, 0.2219, 0.9012], ["Si", 0.2391, 0.4243, 0.7164], ["Ba", 0.1757, 0.8069, 0.9119], ["Si", 0.3449, 0.8293, 0.5413], ["O", 0.6171, 0.2729, 0.912], ["O", 0.9444, 0.0469, 0.4454], ["O", 0.368, 0.6962, 0.8104], ["O", 0.7831, 0.7507, 0.9225], ["O", 0.9308, 0.7191, 0.4846], ["O", 0.2212, 0.1225, 0.575], ["Si", 0.5827, 0.2147, 0.8683], ["Ba", 0.5754, 0.8742, 0.9122], ["O", 0.298, 0.5125, 0.7472], ["O", 0.0806, 0.9441, 0.3934], ["O", 0.731, 0.264, 0.4451], ["O", 0.9718, 0.8205, 0.9664], ["O", 0.0479, 0.8987, 0.8321], ["Si", 0.9126, 0.9122, 0.8539], ["Ba", 0.7666, 0.3937, 0.5622], ["O", 0.5213, 0.7058, 0.4697], ["O", 0.6043, 0.0935, 0.4877], ["O", 0.4646, 0.1036, 0.7079], ["O", 0.4667, 0.4547, 0.9107], ["Ba", 0.0974, 0.5977, 0.5566], ["Ba", 0.7467, 0.9316, 0.4712], ["Si", 0.6337, 0.6312, 0.4487], ["O", 0.0211, 0.8929, 0.6655], ["O", 0.989, 0.0701, 0.5923], ["Ba", 0.2224, 0.2043, 0.9097], ["O", 0.5079, 0.2867, 0.7564], ["O", 0.1097, 0.3646, 0.7242], ["O", 0.4751, 0.3104, 0.9695], ["Ba", 0.4474, 0.4508, 0.808], ["O", 0.1204, 0.6516, 0.9854], ["O", 0.0619, 0.2311, 0.6472], ["Ba", 0.8097, 0.5914, 0.8665], ["Si", 0.3069, 0.0302, 0.601], ["Si", 0.0805, 0.1243, 0.5598], ["O", 0.4493, 0.2562, 0.8548], ["O", 0.4515, 0.595, 0.6255], ["Ba", 0.6413, 0.7763, 0.7891], ["O", 0.4033, 0.1187, 0.6188], ["O", 0.3692, 0.9501, 0.5661], ["O", 0.9387, 0.916, 0.9004], ["O", 0.3797, 0.3912, 0.4123], ["O", 0.5569, 0.3175, 0.4999], ["Ba", 0.0966, 0.876, 0.4757], ["O", 0.9274, 0.494, 0.5136], ["O", 0.5535, 0.7218, 0.857], ["Ba", 0.3874, 0.1299, 0.5066], ["O", 0.5647, 0.0061, 0.7711], ["O", 0.183, 0.4699, 0.8288], ["O", 0.4843, 0.9185, 0.4309], ["O", 0.5544, 0.7114, 0.9664]]}, "definitions": "The barrier for holes is the channel's valence edge less the insulator's, and that for electrons is the insulator's conduction edge less the channel's. By our own rule, the glass's valence edge passes over one filled level for every 20 anions, which in oxides usually puts it 0.2 to 0.7 eV under the highest, and with nitrogen can put it further. Its conduction edge passes over up to as many empty levels that are spread over fewer than ten atoms.", "run_times": ["r²SCAN and HSE06 on the channel's crystal in our DFT code (8 atoms): 40 s on 16 vCPUs (AMD EPYC).", "melt, quench and vibrations of the glass with PET-MAD, 6 runs (105 atoms): 1,019 to 1,570 s each on 4 vCPUs (AMD EPYC, Intel Xeon).", "r²SCAN relaxation of the glass in our DFT code, 6 runs (105 atoms): 133 to 418 s each on 16 vCPUs (AMD EPYC).", "levels of the glass in our DFT code, once with HSE06 and twice with dielectric-dependent PBE0, 6 runs (105 atoms): 228 to 705 s each on 16 vCPUs (AMD EPYC, Intel Xeon).", "melt and quench of the insulator on the channel with PET-MAD, 10 runs (224 atoms): 584 to 1,225 s each on 16 vCPUs (AMD EPYC, Intel Xeon).", "r²SCAN relaxation of the stack in our DFT code, 10 runs (224 atoms): 192 to 566 s each on 16 vCPUs (Intel Xeon)."]}